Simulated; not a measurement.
{"formula": "Ba2La3Si7", "space_group": "P-62m", "property": "surface energy and work function", "of": {"face": "(1 1 -2 0)", "terminations": ["half a plane of La, with Ba2Si at 1.18 Å beneath it as cut", "half a plane of La, with La at 1.12 Å beneath it as cut"]}, "method": {"name": "r²SCAN on a slab", "program": "dft", "known_error": "In our r²SCAN tests, work functions were 0.2 eV too low on average and up to 0.7 (37 faces of 16 crystals), and five elements' mean surface energies within 21% of measurement; compounds' are untested."}, "notes": ["The surface stress is rough: in our test on one face of a metal, it went from 0.8 to 1.9 N/m with the mesh and the thickness.", "The cut leaves half of one plane on each side, and a face that ends in a whole plane can have very different values.", "The cut breaks 14.9 La–Si (3.14 to 3.28 Å), 11.9 Ba–La (4.11 Å), 8.9 Ba–Si (3.49 to 3.52 Å) and 1.5 Si–Si (2.44 Å) bonds per nm², for the two new faces together.", "The slab's two sides differ, so its energy and stress are their means, and any pair of numbers is in the order of the terminations.", "The slab is bare and stoichiometric. A learned potential (PET-OMat) chose its cut and starting positions, from which r²SCAN relaxed it, with its middle held. A reconstruction may have been missed, and no other thickness was tried."], "structure": {"cell": {"a": 9.318, "c": 4.158}, "sites": [["Ba", "2c", "1/3", "2/3", 0], ["La", "3g", 0.253, 0, 0.5], ["Si", "1a", 0, 0, 0], ["Si", "3f", 0.7383, 0, 0], ["Si", "3g", 0.5978, 0, 0.5]], "relaxed_in": "r²SCAN", "starting_structure": "a calculated one, made by putting other elements into a structure from the Materials Project or the Crystallography Open Database and relaxing it with the learned potential PET-OMat", "slab": {"atoms": 36, "thickness_A": 14.0, "surface_cell": {"a": 4.16, "b": 16.14, "gamma": 90.0}}}, "values": {"mean_surface_energy_J_per_m2": 0.94, "work_function_eV": [2.41, 2.38], "mean_tensile_surface_stress_averaged_over_directions_N_per_m": 0.9, "outer_atoms_move_out_from_slab_middle_A": [{"La": -0.16}, {"La": -0.24}]}, "ground_state": {"method": "r²SCAN", "program": "dft", "energy_above_hull_meV_per_atom": 14, "magnetic_order": "none"}, "notes_on_the_results": {"notes": ["Another cut of this face gives 0.94 J/m², as the mean of its two sides."]}, "run_times": {"this_property": ["The learned potential PET-OMat, first guess at the structure, which DFT may not use (12 atoms): 5 s on 4 vCPUs (AMD EPYC).", "The learned potential PET-OMat, screening and relaxations of candidate slabs, 3 runs (at most 112 atoms): from 29 s (1 face) to 3.1 min (11 faces) on 16 vCPUs, summing to 5.0 min.", "r²SCAN relaxation in a fixed cell, 4 runs (cell with vacuum): from 30 s (36 atoms, 16 k-points, 6 steps) to 3.3 min (36 atoms, 27 k-points, 6 steps) on 16 vCPUs (Intel Xeon), summing to 6.5 min.", "r²SCAN single point, 6 runs: from 18 s (12 atoms, 702 k-points) to 94 s (36 atoms, 52 k-points, cell with vacuum) on 16 vCPUs, summing to 4.6 min.", "r²SCAN single point (12 atoms, 576 k-points): 58 s on 4 vCPUs (Intel Xeon).", "Together these used 4.3 vCPU-hours.", "These runs were for 4 cuts of its faces together."]}}